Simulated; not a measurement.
{"formula": "PtCu2Zn5", "space_group": "I4/mmm", "property": "plasma frequency and Fermi velocity", "method": {"name": "r²SCAN", "program": "The DFT code and BoltzTraP2 26.3.1", "known_error": "In our tests on 28 metals, its plasma frequencies missed the measured ones by 13% in the median and were mostly too high, most of all in the magnets Fe and FeSn, at 1.7 and 2.6 times the measured."}, "notes": ["BoltzTraP2 interpolated the bands from 525 irreducible k-points. The sums over the Fermi surface are at 300 K, without spin–orbit coupling. The plasma frequency is Drude's, unscreened. All electrons are taken to have one mean free path λ, which isn't calculated. Correlations that make electrons heavier are left out."], "structure": {"cell": {"a": 3.879, "c": 14.054}, "sites": [["Pt", "2a", 0, 0, 0], ["Cu", "4e", 0, 0, 0.2496], ["Zn", "2b", 0, 0, 0.5], ["Zn", "8g", 0, 0.5, 0.1321]], "relaxed_in": "r²SCAN", "starting_structure": "a calculated one from the Alexandria database"}, "values": {"plasma_frequency_eV": 7.59, "rms_fermi_velocity_1e5_m_per_s": 11.0, "resistivity_times_mean_free_path_1e-16_ohm_m2": 9.74, "lowest_plasma_frequency_eV": 6.93, "highest_plasma_frequency_eV": 7.9, "resistivity_times_mean_free_path_along_best_axis_1e-16_ohm_m2": 9.18, "resistivity_times_mean_free_path_along_worst_axis_1e-16_ohm_m2": 11.1}, "ground_state": {"method": "r²SCAN", "program": "dft", "energy_above_hull_meV_per_atom": 20, "magnetic_order": "none"}, "notes_on_the_results": {"notes": ["The plasma frequency is 7.90 eV in the ab plane and 6.93 along c, with a root mean square of 7.59. On their own k-mesh, these sums have 0.24 states per eV and atom at the Fermi level.", "The resistivity times λ is 9.18 × 10⁻¹⁶ Ω m² in the ab plane and 11.1 along c, with a harmonic mean of 9.74."]}, "run_times": {"this_property": ["r²SCAN single point with band energies, 2 runs (8 atoms, 400 k-points): 14 s (bands at 87 k-points) and 19 s (bands at 180 k-points) on 4 vCPUs (AMD EPYC).", "r²SCAN single point with band energies, 3 runs (8 atoms, 400 k-points): from 9 s (bands at 320 k-points) to 12 s (bands at 525 k-points) on 16 vCPUs (AMD EPYC), summing to 32 s.", "BoltzTraP2, band interpolation and Boltzmann transport, 3 runs (8 atoms, 5 bands): from 16 s (87 irreducible k-points) to 20 s (525 irreducible k-points) on 4 vCPUs (AMD EPYC), summing to 52 s.", "Together these used 14 vCPU-minutes."]}}